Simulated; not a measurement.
{"formula": "C7H4IN", "space_group": "P2_1/c", "property": "spin–orbit splittings at the band edges", "method": {"name": "r²SCAN with spin–orbit coupling", "program": "dft", "known_error": "In our tests on 11 semiconductors with no atom heavier than tellurium, r²SCAN's split-off energies were typically 5% under the measured ones (in Carrier and Wei, arXiv:cond-mat/0403409), while its gaps are usually too narrow, and its spin splittings have had only one test against measurement (Sakano et al., arXiv:1205.3005)."}, "notes": ["The bands, and so the gap, were made self-consistent with spin–orbit coupling, with no atom moved.", "The crystal has an inversion, which with time reversal keeps every level twofold, so no band's spins are split.", "Coordinates of k are in the reciprocal axes of the conventional cell.", "The remaining notes are on the crystal's structure and ground state.", "In a crystal of molecules, the gap in r²SCAN+rVV10 was typically 35 to 45% narrower than by G₀W₀ in our tests."], "values": {"r²SCAN_gap_without_the_coupling_eV": 3.2, "r²SCAN_gap_with_the_coupling_eV": 3.14, "valence_top_at": "zone-boundary point k = (0.5, 0, 0)", "conduction_bottom_at": "Γ", "valence_spin_splitting_meV": 0, "valence_spin_splitting_coefficient_α_eV_Å": 0, "conduction_spin_splitting_meV": 0, "conduction_spin_splitting_coefficient_α_eV_Å": 0}, "structure": {"cell": {"a": 7.704, "b": 4.121, "c": 22.537, "beta": 107.22}, "sites": [["C", "4e", 0.0033, 0.0662, 0.4216], ["C", "4e", 0.0338, 0.7266, 0.8327], ["C", "4e", 0.0723, 0.1204, 0.6308], ["C", "4e", 0.1883, 0.1447, 0.4378], ["C", "4e", 0.217, 0.6447, 0.8493], ["C", "4e", 0.266, 0.1671, 0.9921], ["C", "4e", 0.2976, 0.0399, 0.4017], ["H", "4e", 0.0265, 0.1259, 0.2081], ["H", "4e", 0.08, 0.655, 0.0508], ["H", "4e", 0.2148, 0.1851, 0.6433], ["H", "4e", 0.4399, 0.1053, 0.4148], ["N", "4e", 0.326, 0.015, 0.0367], ["I", "4e", 0.3751, 0.6852, 0.2942]], "relaxed_in": "r²SCAN+rVV10", "starting_structure": "a measured one from the Crystallography Open Database"}, "ground_state": {"method": "r²SCAN+rVV10", "program": "dft", "energy_above_hull_meV_per_atom": 377, "magnetic_order": "none"}, "notes_on_the_results": {"notes": ["Without the coupling, neither edge is a threefold level that lies clear of the other bands, so no split-off energy is given."]}, "run_times": {"this_property": ["r²SCAN single point, 2 runs (52 atoms): 10 s (18 k-points) and 23 s (56 k-points) on 16 vCPUs (Intel Xeon).", "r²SCAN single point with band energies, 3 runs (52 atoms, 18 k-points): from 15 s (bands at 11 k-points) to 21 s (bands at 48 k-points) on 16 vCPUs (Intel Xeon), summing to 55 s.", "r²SCAN+SOC single point with band energies (52 atoms, 18 k-points, with a search for the band edges over many further k-points): 28 s on 16 vCPUs (Intel Xeon).", "Together these used 31 vCPU-minutes."]}}